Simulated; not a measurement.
{"formula": "ZrCu2P2", "space_group": "Cmcm", "property": "optical response and colour of a metal", "method": {"name": "r²SCAN", "program": "dft", "known_error": "In our tests on 21 metals, its reflectance near 633 nm missed the measured one by 4 percentage points in the median, but by 19 to 28 in copper, TiN and AuAl₂, and in an earlier test by 38 in VN."}, "notes": ["The spectrum is that of independent particles, without local fields or spin–orbit coupling. The free electrons' damping isn't calculated, but taken as 0.1 eV. The transitions between bands are smeared by 0.1 eV, and their lifetimes, which would smooth peaks and dips, are left out.", "A reflectance is a flat surface's at normal incidence, and the colour is that of its mirror reflection in daylight. They and ε are means over polarisations. The film is free-standing and has that mean ε, and the sunlight is AM1.5G. The sphere is far smaller than the wavelength, and a value for a range is a mean over photon energy.", "r²SCAN puts the filled d bands of Cu too high, so any transitions from them begin too low, in a true metal by some tenths of an eV.", "The lowest plasmon is taken as the first energy at which ε₁ rises through zero with an ε₂ under 2, or under 5 if that zero is sharp. The strongest peak of energy loss can lie far higher. Over 8 eV ε₁ often grazes zero, so the plasmon can be many eV wide, and another zero could have counted. Its energy hasn't been tested against measurement."], "structure": {"cell": {"a": 3.575, "b": 22.259, "c": 3.587}, "sites": [["Zr", "4c", 0, 0.1576, 0.25], ["Cu", "4c", 0, 0.5425, 0.25], ["Cu", "4c", 0, 0.9588, 0.25], ["P", "4c", 0, 0.3881, 0.25], ["P", "4c", 0, 0.7499, 0.25]], "relaxed_in": "r²SCAN", "starting_structure": "a calculated one from the Alexandria database"}, "values": {"unscreened_plasma_energy_of_free_electrons_eV": 3.9, "least_unscreened_plasma_energy_over_polarisations_eV": 2.43, "polarisation_of_plasmon_and_onset": "along c", "lowest_plasmon_eV": 18.86, "interband_onset_eV": null, "reflectance_percent": {"450 nm": 50, "550 nm": 54, "633 nm": 55, "650 nm": 55}, "permittivity_at_633_nm": {"ε1": 1.6, "ε2": 23}, "interband_ε2": {"0.5 eV": 42, "0.75 eV": 48, "1 eV": 37, "1.25 eV": 30, "1.5 eV": 29, "2 eV": 23, "3 eV": 17, "5 eV": 9.4}, "colour_CIELAB": {"L*": 78, "a*": -1, "b*": 3, "C*": 3}, "sunlight_absorbed_by_an_opaque_piece_percent": 42, "daylight_through_a_10_nm_film_percent": 21, "width_of_hyperbolic_range_eV": 0.0, "absorption_of_a_small_sphere_in_water_um2_per_um3": {"400 to 700 nm": 13, "700 to 1350 nm": 4.5}, "mean_interband_ε2_from_800_to_2500_nm": 37}, "ground_state": {"method": "r²SCAN", "program": "dft", "energy_above_hull_meV_per_atom": 79, "magnetic_order": "none"}, "notes_on_the_results": {"notes": ["The free electrons' plasma energy is 3.90 eV (4.0 along a, 2.4 along b and 4.9 along c). The plasmon is given for light polarised along c, where the crystal conducts best. That polarisation's ε₁ first rises through zero at 1.31 eV, but with an ε₂ of 28 that is too damped to count as a plasmon. The lowest zero that is sharp, or has little loss, is the plasmon at 18.86 eV.", "For light polarised along c, the ε₂ of the transitions between bands is already over 1 at 0.3 eV, the lowest energy that is looked at, so no onset is given. A clear window, in which it stays under 1 just above the plasmon, is looked for only where the plasmon lies under 5 eV.", "The absorption of a small sphere of it in water has no strong, clear peak between 0.5 and 5 eV, but rises to 52 μm² per μm³ by 5 eV. The sphere's plasmon needs ε₁ near −3.5 and a small ε₂.", "From 3.91 eV to 5.58 eV, ε₁ is negative for one polarisation and positive for another, and that is the widest of several such stretches. But to count as hyperbolic it has to be larger in size than ε₂ in both, and no such range is 0.05 eV wide. Within that stretch it comes nearest at 4.96 eV, where ε is −2.8 + 9.2i along a, 2.3 + 9.9i along b and −1.6 + 9.2i along c.", "The remaining notes are on the crystal's structure and ground state.", "The crystal lies 79 meV per atom above another structure of this formula, one from the Materials Project in space group P-3m1."]}, "run_times": {"this_property": ["r²SCAN single point with independent-particle optics (10 atoms, 432 k-points, 216-point k-mesh for the optics, 116 bands, k·p interpolation between the k-points): 98 s on 4 vCPUs (AMD EPYC)."]}}